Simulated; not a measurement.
{"formula": "C13H15NO2", "space_group": "P-1", "property": "refractive index and optical absorption", "method": {"name": "r²SCAN+rVV10 by independent particles, moved to HSE06's gap, without excitons, local fields, phonons or spin–orbit coupling", "program": "dft", "known_error": "In our tests on three crystals of molecules or rare-gas atoms the refractive index was 6 to 9% too high, partly because their relaxed cells are denser than the measured ones."}, "notes": ["Local fields, which are strong in a molecule or a molecular ion, would lower the index most along its bonds, and can halve the birefringence, though they hardly changed a carbonate's.", "The onsets rest on HSE06's gap, which is too narrow in such crystals, and leave out excitons, which lower a real edge and so take back much of that error, or reverse it. In our two tests, that gap lay 0.3 and 0.4 eV above the measured edge of absorption.", "Coordinates of k are in the reciprocal axes of the conventional cell.", "The remaining notes are on the crystal's structure and ground state.", "In a crystal of molecules, the gap in r²SCAN+rVV10 was typically 35 to 45% narrower than by G₀W₀ in our tests."], "structure": {"cell": {"a": 6.451, "b": 8.774, "c": 9.838, "alpha": 72.44, "beta": 86.11, "gamma": 82.56}, "sites": [["C", "2i", -0.0033, 0.1431, 0.1639], ["C", "2i", 0.083, 0.7219, 0.1511], ["C", "2i", 0.053, 0.038, 0.2955], ["C", "2i", 0.0887, 0.4484, 0.328], ["C", "2i", 0.082, 0.3024, 0.9141], ["C", "2i", 0.1445, 0.5389, 0.6957], ["C", "2i", 0.1662, 0.6132, 0.2891], ["C", "2i", 0.1465, 0.1904, 0.0542], ["C", "2i", 0.1974, 0.44, 0.8448], ["C", "2i", 0.262, 0.9759, 0.3206], ["C", "2i", 0.3543, 0.1261, 0.0813], ["C", "2i", 0.4136, 0.0191, 0.2124], ["C", "2i", 0.4883, 0.1987, 0.5199], ["H", "2i", 0.0628, 0.995, 0.6189], ["H", "2i", 0.122, 0.6713, 0.3731], ["H", "2i", 0.1207, 0.3809, 0.4391], ["H", "2i", 0.1654, 0.8066, 0.8535], ["H", "2i", 0.1588, 0.8297, 0.1014], ["H", "2i", 0.1727, 0.3787, 0.2619], ["H", "2i", 0.1941, 0.6579, 0.674], ["H", "2i", 0.2344, 0.4823, 0.6211], ["H", "2i", 0.3376, 0.6012, 0.2824], ["H", "2i", 0.3798, 0.1086, 0.5341], ["H", "2i", 0.4235, 0.0287, 0.7718], ["H", "2i", 0.4397, 0.272, 0.5915], ["H", "2i", 0.4735, 0.159, -0.0019], ["H", "2i", 0.4563, 0.3992, 0.0849], ["H", "2i", 0.4886, 0.2741, 0.4096], ["O", "2i", 0.3028, 0.875, 0.4536], ["O", "2i", 0.4449, 0.5998, 0.842], ["N", "2i", 0.3406, 0.4689, 0.9159]], "relaxed_in": "r²SCAN+rVV10", "starting_structure": "a measured one from the Crystallography Open Database"}, "values": {"refractive_index_at_long_wavelengths": 1.78, "electronic_permittivity": 3.18, "refractive_index_at_589_nm": 1.84, "refractive_index_at_589_nm_by_polarisation": {"at 35° from b": 1.63, "at 55° from c": 1.85, "at 31° from a": 2.02}, "birefringence_at_long_wavelengths": 0.324, "birefringence_at_589_nm": 0.388, "abbe_number": 18, "onset_of_direct_absorption_at_1_per_μm_eV": 4.06, "onset_above_band_gap_eV": 0.02, "onset_of_direct_absorption_at_10_per_μm_eV": 4.1, "direct_absorption_at_589_nm_per_μm": 0, "efficiency_of_an_ideal_solar_cell_0.5_μm_thick_by_direct_absorption_percent": 0.0}, "ground_state": {"method": "r²SCAN+rVV10", "program": "dft", "energy_above_hull_meV_per_atom": 225, "magnetic_order": "none"}, "notes_on_the_results": {"notes": ["Every transition is moved up by 0.84 eV, which makes the least direct gap 4.06 eV, as in HSE06. That is also its band gap, to within 0.02 eV.", "The transition across r²SCAN+rVV10's least direct gap, at the zone-boundary point k = (0.5, 0.5, 0.5), is forbidden or nearly so: its Kane energy 2|p|²/m is under 0.01 eV. The first transition at that point whose mean Kane energy is 1 eV or more lies 0.14 eV higher. But absorption is strong just above that gap, so the transition across the least direct gap doesn't describe the edge.", "Some polarisation reaches 1 per μm at 4.06 eV, and at 4.77 eV all of them do, a spread of 0.70 eV. The first polarisation lies at 34° from a and the last at 8° from c, 60° apart. In between, the strongest absorption falls back to 0.24 per μm, at 4.63 eV.", "Up to 11 eV, the mean ε₂, smoothed by 0.1 eV, has peaks of 4.0 at 4.3 eV, 3.7 at 4.9 eV, 2.6 at 6.2 eV and 1.3 at 9.0 eV.", "The remaining notes are on the crystal's structure and ground state.", "Its volume ends 8% smaller than in the measured structure from which it began. The calculation leaves out thermal and zero-point expansion."]}, "run_times": {"this_property": ["HSE06 single point with band energies (62 atoms, 12 k-points, bands at 7 k-points): 32 s on 16 vCPUs (Intel Xeon).", "r²SCAN+rVV10 single point with independent-particle optics (62 atoms, 36 k-points, 18-point k-mesh for the optics, 221 bands, k·p interpolation between the k-points): 27 s on 16 vCPUs (AMD EPYC).", "r²SCAN+rVV10 single point with independent-particle optics (62 atoms, 36 k-points, 1 k-point for the optics, 84 empty bands): 20 s on 16 vCPUs (AMD EPYC).", "Together these used 21 vCPU-minutes."]}}